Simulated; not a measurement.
{"formula": "AlRuO4", "space_group": "P2_1/c", "property": "relaxed structure and formation energy", "method": {"name": "r²SCAN", "program": "dft", "known_error": "On oxides and halides in our tests, it missed measured formation enthalpies by 0.07 eV per atom and volumes by 1% on average. Its competing phases and elements may have used any of our builds. Put on one zero, their energies agreed within 0.13 meV per atom in nine of ten, but about one magnetic run in fifty ended in another state."}, "notes": ["A learned potential took the relaxation's first steps, and DFT finished it. No distortion of lower symmetry was looked for, except any that an order of spins or orbitals brings, so the crystal may be unstable against one.", "The hull is built from a list of measured and predicted phases of these elements, in the same method. Most of those were relaxed by a learned potential and then loosely by DFT, which in a few left the potential's cell as it was.", "In our tests the cohesive energies of 22 transition metals missed by 0.4 eV per atom on average, and a compound carries its elements' errors in proportion.", "A label such as O1 counts that element's sites, in the structure's order.", "The formation energy is relative to fcc Al, hcp Ru and O₂ molecules.", "Its gap is called direct or indirect in the zone of the magnetic cell, which is twice as large as the crystal's primitive cell and folds its bands.", "The calculation leaves out spin–orbit coupling, which is strong on Ru, and can change or remove the moments, and with them the order and any gap.", "r²SCAN can choose the wrong magnetic order, or give one to a crystal that really has none."], "caution": "Some of these results are doubtful; see the notes after them.", "values": {"formation_energy_eV_per_atom": -1.984, "energy_above_hull_meV_per_atom": 7, "cohesive_energy_eV_per_atom": 5.53, "band_gap_eV": 0.53, "gap_is_direct": false, "least_direct_gap_eV": 0.57, "density_g_per_cm3": 5.43, "volume_Å3_per_atom": 9.79, "magnetic_order": "antiferromagnetic", "kind_of_order_is_decided_in_this_method": true, "net_moment_μB_per_formula_unit": 0.0, "dimensions_of_bonding": 3, "is_polar": false, "nearest_neighbours_Å": {"Al–O": 1.88, "Ru–O": 1.93}, "neighbours": {"Al": "6 O (2 at 1.88, 2 at 1.91 and 2 at 1.93 Å) [AlO₆ octahedron, angles 82 to 98°]", "Ru": "6 O (4 at 1.93 and 2 at 1.95 Å) [RuO₆ octahedron, angles 80 to 100°]", "O1": "2 Al at 1.91 and 1.93 Å and 1 Ru at 1.93 Å", "O2": "1 Al at 1.88 Å and 2 Ru at 1.93 and 1.95 Å"}, "shortest_distances_of_other_pairs_Å": {"Al–Ru": 2.91, "Al–Al": 3.5, "Ru–Ru": 3.5}, "lowest_mixture_of_other_formulas": [{"formula": "Ru2O5", "space_group": "C2/c", "share_of_atoms": 0.583, "formation_energy_eV_per_atom": -1.031, "structure_is_from": "Alexandria"}, {"formula": "Al2O3", "space_group": "R-3c", "share_of_atoms": 0.417, "formation_energy_eV_per_atom": -3.308, "structure_is_from": "the Materials Project"}], "energy_above_that_mixture_meV_per_atom": -4}, "structure": {"cell": {"a": 5.343, "b": 4.494, "c": 5.358, "beta": 114.04}, "sites": [["Al", "2a", 0, 0, 0], ["Ru", "2d", 0.5, 0, 0.5], ["O", "4e", 0.1496, 0.1974, 0.3457], ["O", "4e", 0.3424, 0.692, 0.6477]], "relaxed_in": "r²SCAN", "before_relaxation": {"source": "a calculated one from the Alexandria database", "space_group": "P2_1/c", "cell": {"a": 5.392, "b": 4.501, "c": 5.415, "beta": 113.64}, "sites": [["Al", "2a", 0, 0, 0], ["Ru", "2d", 0.5, 0, 0.5], ["O", "4e", 0.1469, 0.1999, 0.3421], ["O", "4e", 0.3417, 0.6961, 0.6456]]}}, "notes_on_the_results": {"notes": ["Through its 6 O, Al shares edges with 2 Ru, and corners with 4 Al (Al–O–Al 131°) and 4 Ru. Through its 6 O, Ru shares edges with 2 Al, and corners with 4 Al and 4 Ru (Ru–O–Ru 129°).", "The crystal lies 7 meV per atom above another structure of this formula, one from our own calculations in space group I4_1md. That structure has a formation energy of −1.991 eV per atom and 9.8 Å³ per atom, and is listed with 12 atoms in its primitive cell. On its own mesh of k-points, that structure's gap is 0.2 eV in r²SCAN (a full calculation may find another magnetic order, and a gap that differs by about 1 eV).", "Without a U, the gap in r²SCAN of a compound with moments on an open d shell can be several times too narrow."]}, "run_times": {"relaxation_and_ground_state": ["The learned potential PET-MAD, first guess at the structure, which DFT may not use (12 atoms): 11 s on 4 vCPUs (Intel Xeon).", "r²SCAN single point, 2 runs (12 atoms): 8 s (216 k-points, light settings) and 10 s (72 k-points, spin-polarised) on 4 vCPUs (AMD EPYC).", "r²SCAN single point, 14 runs (spin-polarised): from 7 s (12 atoms, 216 k-points, light settings) to 17 s (24 atoms, 180 k-points) on 16 vCPUs (AMD EPYC), summing to 2.8 min.", "r²SCAN relaxation, 2 runs (spin-polarised): 11 s (24 atoms, 105 k-points, 5 steps) and 18 s (12 atoms, 350 k-points, 6 steps) on 16 vCPUs (AMD EPYC).", "r²SCAN single point with band energies, 2 runs (24 atoms, 180 k-points, spin-polarised): 18 s (bands at 72 k-points) and 27 s (bands at 180 k-points) on 16 vCPUs (AMD EPYC).", "Together these used 66 vCPU-minutes."]}}